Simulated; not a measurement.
{"step": "Mo(OH)Cl4* → MoCl4* + OH*", "face": "Mo₃Si(110)", "about": "Part of a network of reactions for the thermal atomic layer deposition of Mo3Si on itself. The slab was cut from the crystal at rev-vdW-DF2's lattice (a = 4.891 Å), and is 6.7 Å thick, with its lowest 44% of atoms held and Si outermost. In rev-vdW-DF2 it had the lowest surface energy of 15 endings of 5 low-index faces that aren't polar, each in its smallest cell, at chemical potentials midway between those of the film's equilibria with its two neighbouring solids. In rev-vdW-DF2's tests of this slab with Cl, CO and an adatom, a finer k-mesh than the energies' moved an energy of adsorption by up to 0.008 eV (0.5%), a wider cell (where the site was the same) by 0.005 eV (0.3%), and more held layers by 0.05 eV (3.1%), where the percentages are of those energies' mean size.", "method": "Plane-wave PAW DFT in our DFT code. rev-vdW-DF2 made the structures and vibrations, from starts that learned potentials proposed, and r²SCAN+rVV10, optB88-vdW and RPBE are single points on those structures. optB88-vdW is close kin to rev-vdW-DF2, so their agreement shows little, and RPBE has no dispersion, so it binds large fragments too weakly. A star marks what is adsorbed. Each fragment is alone in its cell on a clean face, where a film that grows is crowded and rough. Energies are electronic, with no zero-point energy unless they say so. The slab is Mo48Si24, with its lowest 32 atoms held, in a cell of 1.35 nm² by 25 Å, with a dipole correction. Its k-mesh is 2×2 shifted for structures and 3×3 shifted for energies, which are extrapolated from a Gaussian smearing of 0.2 eV. Each energy had a search for lower electronic states. rev-vdW-DF2's also tested for a magnet, and the other methods have spin only where it found one. Wavenumbers are with the slab held still, so by the reduced mass the stretch of a bond to one of its atoms is too low, by up to about half where that atom is much the lighter. Reactants and products are each at their lowest found, and apart, from runs that aren't among those timed here. For a metal complex that any cycle doses, a whole silane, H2, O2, O3 and N2O, that is only among the forms in which it lands from the gas. Atoms count as bonded within 1.22 times the sum of their covalent radii plus 0.1 Å, and hollows of different stacking aren't told apart.", "search": "The learned potential PET-MAD began 18 scans and 40 guesses with the bonds half made, and refined the lowest, which it also tried at 24 other places. Another learned potential climbed from 32 copies of the lowest tops. DFT tried 4 of the lowest paths, and a lower one may exist. Moves between sites and conformers are taken to be faster than the step. One calculator jumped between all these structures, which is the likely cause of any warning on its trajectory's energy.", "known_errors": ["Against 15 barriers of small molecules on Ru, Rh, Ir and NiAl, derived from measurements (three are those of functionals that match molecular beams, one of them RPBE), the mean absolute error was 0.41 eV (46% of the mean size) in rev-vdW-DF2, 0.50 (55%) in r²SCAN+rVV10, 0.35 (39%) in optB88-vdW and 0.16 (18%) in RPBE. On average rev-vdW-DF2 put the 7 from the gas 0.56 eV (77%) too low, the 5 splittings on the surface 0.29 eV (31%) too low and the 3 recombinations 0.28 eV (22%) too high. In rev-vdW-DF2, 29 differences between them of over 0.2 eV (0.87 on average) were 58% off, and 86% had the right sign. So rev-vdW-DF2 missed our pass mark (0.2 eV and 25%, with differences under 50% off and 85% right in sign). RPBE met it. Trends between faces are barely tested. No measured case had a halogen, a precursor or a large ligand, or was on Mo or a silicide.", "In all 26 whole reactions that were checked against tabulated enthalpies (of metal halides, carbonyls and RuO₄), all four methods put the way from the gaseous precursor to the film too far uphill, by a mean 1.6 to 1.9 eV a molecule (47% to 57% of the mean size). Their spread doesn't show this error, and how it's shared among the steps is unknown.", "A random 162 steps were searched again on PET-MAD alone, about three times as hard and from another seed. In rev-vdW-DF2 its top was over 0.1 eV lower (about 14% of a typical barrier) in 24, and that much higher in 11. Only 10 of the lower ones were converged saddles that lead to the products, and those were at most 0.5 eV lower.", "As a test of the program alone, VASP made r²SCAN+rVV10 single points on the same structures for 1099 steps of smaller fragments without spin. Its barriers differed from our DFT code's by a mean 0.004 eV (0.6% of their mean size), and by at most 0.03."], "outcome": "The top is a saddle that was converged on DFT's forces, with a negative curvature along its mode. DFT relaxations from its two sides gave the structures before and after it. Those could stop at 0.05 eV/Å, so either may be a shelf and no true minimum.", "top_above_the_reactants_eV": {"rev-vdW-DF2": 0.26, "r²SCAN+rVV10": 0.41, "optB88-vdW": 0.2, "RPBE": 0.23, "range": "0.21 eV, 76% of their mean size (0.21 eV without RPBE)"}, "reaction_energy_eV": {"rev-vdW-DF2": -0.16, "r²SCAN+rVV10": 0.08, "optB88-vdW": -0.19, "RPBE": -0.16, "range": "0.27 eV, 183% of their mean size (0.27 eV without RPBE)", "signs": "differ"}, "rates": {"about": "By transition-state theory, at kT/h over the highest in free energy of the top and the two sides, with no tunnelling, diffusion or count of equivalent paths. Where two fragments meet, a constant is per site, and is to be multiplied by both coverages. The adsorbate's atoms vibrate harmonically on a rigid slab, with imaginary modes and those under 50 cm⁻¹ raised to that, which understates the entropy of what is loosely bound.", "°C": [200, 300, 400], "forward": {"rev-vdW-DF2_zero_point_change_to_the_top_eV": -0.03, "rev-vdW-DF2_prefactor_over_the_top_at_300_°C_per_s": "6.5e+12", "log10_rate_constant_per_s": {"rev-vdW-DF2": [10.3, 10.8, 11.1], "r²SCAN+rVV10": [8.7, 9.5, 10.0], "optB88-vdW": [11.0, 11.3, 11.6], "RPBE": [10.6, 11.0, 11.3], "range": [2.3, 1.8, 1.6], "range_without_RPBE": [2.3, 1.8, 1.6]}}, "backward": {"rev-vdW-DF2_zero_point_change_to_the_top_eV": 0.01, "rev-vdW-DF2_prefactor_over_the_top_at_300_°C_per_s": "1.2e+12", "log10_rate_constant_per_s": {"rev-vdW-DF2": [7.6, 8.4, 8.9], "r²SCAN+rVV10": [8.6, 9.2, 9.6], "optB88-vdW": [7.9, 8.6, 9.1], "RPBE": [7.8, 8.6, 9.1], "range": [1.0, 0.8, 0.7], "range_without_RPBE": [1.0, 0.8, 0.7]}}}, "in_rev-vdW-DF2": {"apart": {"Mo(OH)Cl4*": "Mo to 2 Mo and 2 Si; Cl to 1 Mo (×2); Cl to 1 Si; O to 1 Si", "MoCl4*": "Mo to 3 Mo and 1 Si; Cl to 1 Si (×2); Cl to 1 Mo (×2)", "OH*": "O to 1 Si"}, "along_the_path": {"before": {"eV_against_the_top_on_the_structures_mesh": -0.17, "parting_Mo1–O6_Å": 2.3, "bonded": "Mo to 2 Mo and 1 Si; Cl to 1 Mo (×2); Cl to 1 Si; O to 1 Si"}, "top": {"eV_against_the_top_on_the_structures_mesh": 0.0, "parting_Mo1–O6_Å": 3.07, "bonded": "Mo to 2 Mo and 1 Si; Cl to 1 Mo (×2); Cl to 1 Si; O to 1 Si"}, "after": {"eV_against_the_top_on_the_structures_mesh": -0.58, "parting_Mo1–O6_Å": 4.07, "bonded": "Mo to 2 Mo and 2 Si; Cl to 1 Mo (×2); Cl to 1 Si; O to 1 Mo and 1 Si"}}, "at_the_top": {"bonds_to_the_slab_Å": {"Mo1–Si(s)": [2.52], "Mo1–Mo(s)": [2.53, 3.33], "Cl2–Mo(s)": [2.52], "Cl3–Si(s)": [2.2], "Cl4–Mo(s)": [2.54], "O6–Si(s)": [1.68]}, "own_bonds_Å": {"Mo1–Cl2": 2.51, "Mo1–Cl3": 2.65, "Mo1–Cl4": 2.41, "Mo1–Cl5": 2.35, "O6–H7": 0.98}, "bader_charge_e": -1.92, "bader_charges_e": {"Mo1": 1.09, "Cl2": -0.54, "Cl3": -0.65, "Cl4": -0.51, "Cl5": -0.51, "O6": -1.37, "H7": 0.58}, "work_function_eV": {"clean": 4.7, "with_it": 5.39}, "d_band_centre_of_the_bonded_atoms_when_clean_eV": -0.28, "largest_move_of_a_slab_atom_Å": 0.17, "wavenumbers_cm-1": "103i 56 70 89 103 117 138 155 162 167 170 205 232 243 268 295 327 371 613 747 3616", "structure_Å": "Mo1 0.00 0.00 1.72; Cl2 2.48 -0.29 1.98; Cl3 -2.56 -0.47 2.20; Cl4 -0.86 2.23 2.03; Cl5 0.07 -0.84 3.92; O6 0.76 -2.97 1.73; H7 1.45 -2.72 2.38; Mo(s) -0.42 -0.87 -0.61; Mo(s) -1.26 2.17 -0.48; Si(s) 1.16 1.37 -0.05; Mo(s) 2.75 -0.63 -0.50; Si(s) -2.84 -0.06 0.05; Si(s) 1.13 -2.94 0.09"}}, "run_times": ["a search for a fragment's poses with the learned potential PET-MAD (79 atoms): 682 s on 16 vCPUs (AMD EPYC).", "a search for a step's saddles with the learned potential PET-MAD (79 atoms): 632 s on 16 vCPUs (AMD EPYC).", "rev-vdW-DF2 search for a saddle and its ends in our DFT code, with the learned potential PET-MAD choosing the steps, 2 runs (79 atoms): 575 to 1,567 s each on 16 vCPUs (AMD EPYC).", "rev-vdW-DF2 relaxation of a slab in our DFT code (72 atoms): 31 s on 16 vCPUs (AMD EPYC).", "rev-vdW-DF2 single point on a slab in our DFT code, with a search for lower electronic states, 3 runs (72 to 79 atoms): 15 to 583 s each on 16 vCPUs (AMD EPYC).", "r²SCAN+rVV10 single point on a slab in our DFT code, with a search for lower electronic states, 2 runs (72 to 79 atoms): 108 to 330 s each on 16 vCPUs (AMD EPYC).", "optB88-vdW single point on a slab in our DFT code, with a search for lower electronic states, 2 runs (72 to 79 atoms): 43 to 91 s each on 16 vCPUs (AMD EPYC).", "RPBE single point on a slab in our DFT code, with a search for lower electronic states, 2 runs (72 to 79 atoms): 35 to 73 s each on 16 vCPUs (AMD EPYC).", "searches for saddles and their ends with a learned potential, and not DFT (79 atoms): 9 s on one shared H100.", "rev-vdW-DF2 force constants of an adsorbate by finite differences in our DFT code, 2 runs (79 atoms): 405 to 430 s each on 16 vCPUs (AMD EPYC)."]}